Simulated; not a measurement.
{"formula": "GeSi", "space_group": "F-43m", "property": "point defect", "of": {"defect": "interstitial N"}, "method": {"name": "HSE06 supercell at one k-point, with the atoms relaxed from where r²SCAN left them after a search in PBEsol, and corrected for its size, with r²SCAN's changes of energy in a larger supercell of 128 atoms", "program": "VASP 6.6.1, with our DFT code for the band gap and the permittivities, our DFT code for the step to the valence-band top, and pydefect 0.10.1 for the correction", "known_error": "This sort of defect wasn't checked systematically, but donors' levels deeper than 0.1 eV were 0.3 eV from measured ones on average, and anion vacancies' 0.5 eV; those tests had no larger supercell and no relaxation in the hybrid. This method failed a later check on impurities of many sorts, though it would have passed without the cases in Ge. It missed 11 of 52 measured levels, and we allowed at most a fifth. With each missed one put at a band edge, it was off by 17% of the gap on average, and a guess of mid-gap by 24%. That leaves out 54 more, which it hadn't settled or hadn't been run for. Of the 33 in hosts other than Ge it missed 2, and was off by 9%, against that guess's 24%. Any check of this hybrid's levels against measurement, here or in the notes, used r²SCAN's step from the supercell's highest filled level to the valence-band top. None was repeated with the hybrid's own step, which is used here. That step is calculated in our DFT code, and is taken to be the same in VASP."}, "notes": ["Each charge's spin was chosen at a k-point that splits degenerate levels, and in PBEsol unless another came close there, so a higher one may be the true one. Only its likeliest places were calculated, so a lower one may have been missed. Only the nearest neighbours are listed, so longer bonds may be left out."], "caution": "Some of these results are doubtful; see the notes after them.", "structure": {"cell": {"a": 5.545}, "sites": [["Ge", "4a", 0, 0, 0], ["Si", "4c", 0.25, 0.25, 0.25]], "relaxed_in": "r²SCAN", "starting_structure": "a calculated one from the Materials Project"}, "values": {"host_band_gap_eV": 1.1, "stable_charges": [1, 0, -1], "transition_levels": [{"charges": "+1/0", "above_valence_band_eV": 0.41, "below_conduction_band_eV": 0.69}, {"charges": "0/-1", "above_valence_band_eV": 0.62, "below_conduction_band_eV": 0.48}]}, "ground_state": {"method": "r²SCAN", "program": "our DFT code", "energy_above_hull_meV_per_atom": 13, "magnetic_order": "none"}, "notes_on_the_results": {"notes": ["Charges from +1 to −3 were calculated, in a supercell of 54 atoms whose images lie 11.8 Å apart. There, at one mean-value k-point, away from Γ, VASP relaxed 21 defect structures with PBEsol, and then, with r²SCAN, the best at each charge that the defect held. A relaxation stops, often at its first step in the second functional, once it is predicted to gain under 4 meV more in the first or 8 meV in the second, and that gain is counted. One that runs out of steps may have up to 50 meV left. The size correction (after Kumagai and Oba) uses a static permittivity of 13.0.", "VASP then relaxed the perfect cell and five of the defect's structures in HSE06, on the same lattice. The perfect cell's atoms hardly moved. The valence-band top is the perfect cell's highest level, moved by HSE06's own step from its k-point to the true top, and the gap of 1.1 eV is HSE06's by our DFT code. The step from the perfect cell's highest filled level to the valence-band top is 0.26 eV, by two HSE06 runs in our DFT code on r²SCAN's structures: the perfect supercell at its one k-point, and the crystal's own cell on a k-mesh. Having only one k-point shifts that level, usually downwards through the exact exchange, and counting the step from it cancels that error.", "With r²SCAN, VASP also relaxed the states that are stable or nearly so in a larger supercell, of 128 atoms whose images lie 15.7 Å apart, and corrected them likewise. That changed their energies by +0.11 eV at +1, +0.13 eV at 0 and +0.16 eV at −1. HSE06 wasn't run in that cell, and its energies at those charges are given the same changes.", "As the Fermi level rises through the gap, the defect's charge goes from +1 to 0, then −1. (+1/0) lies 0.41 eV above the valence-band top and 0.69 eV below the conduction-band bottom. (0/−1) lies 0.62 eV above the valence-band top and 0.48 eV below the conduction-band bottom.", "Counting from the valence-band top, the study from r²SCAN's energies, in the same gap, has (+1/0) at 0.36 eV; (0/−1) at 0.62 eV.", "At a charge of −1, it has 2 Si at 1.70 to 1.77 Å and 1 Ge at 1.90 Å, and one Ge atom has moved 0.8 Å away from it. At a charge of 0, with one unpaired electron and 41% of the atoms' spin on one Ge, it has 2 Si at 1.73 Å and 1 Ge at 1.89 Å, and one Ge atom has moved 0.8 Å away from it. At a charge of +1, it has 2 Si at 1.74 Å and 1 Ge at 1.87 Å, and one Ge atom has moved 0.7 Å away from it.", "The defect's own relaxation in HSE06 gained 0.01 eV at +1, 0.01 eV at 0, 0.01 eV at −1, 0.00 eV at −2 and 0.00 eV at −3.", "No figures are given for its capture of a hole at a charge of −1, since this study doesn't settle them.", "The charge 0 is stable by only 0.11 eV, which is within this method's error, so it may not be stable at all.", "Another form of this crystal is 5 meV per atom lower, so this one may be unstable to a distortion that this supercell can't hold.", "The functionals r²SCAN and HSE06 agree that this defect can turn positive (a donor level) or negative (an acceptor level), and that it is stable at a charge of +1, 0 and −1. A level counts here however deep it is, and needn't dope the crystal. Of the levels that can be compared, (+1/0) differs most: r²SCAN and HSE06 put it 33% and 37% of the way up their gaps, and differ by 4% of the gap. These results aren't independent: the hybrid starts from r²SCAN's structures and spins and tries no other charge, and r²SCAN takes HSE06's band edges. The defect wasn't calculated in DD-RSH-CAM.", "The remaining notes are on the crystal's structure and ground state.", "At its size, the gap in r²SCAN is typically 20 to 40% too narrow, by our tests, and can be under half the real one."]}, "run_times": {"this_property": ["Our DFT code, r²SCAN single point (2 atoms, 6×6×6 k-mesh): 2 s on 4 vCPUs (AMD EPYC 9R05).", "Our DFT code, HSE06 single point with band energies (2 atoms, 7×7×7 k-mesh, bands at 3 k-points): 6 s on 16 vCPUs (AMD EPYC).", "Our DFT code, r²SCAN single point with band energies (2 atoms, 432 k-points, bands at 4 k-points): 3 s on 4 vCPUs (Intel Xeon 6975P-C).", "Our DFT code, r²SCAN DFPT Γ-point phonons, permittivity and Born charges with their ground state (2 atoms, 7×7×7 k-mesh, 10×10×10 k-mesh for the density and further k-points of its own for the field's response): 12 s on 4 vCPUs (Intel Xeon 6975P-C).", "pydefect, finite-size charge corrections, 30 runs: 1 to 2 s each on 4 vCPUs (AMD EPYC), summing to 58 s.", "Our DFT code, HSE06 single point of the perfect supercell for the step to the valence-band top (54 atoms, 1 k-point): 16 s on 16 vCPUs (Intel Xeon).", "Our DFT code, HSE06 single point with band edges for the step to the valence-band top (2 atoms, 576 k-points): 9 s on 16 vCPUs (Intel Xeon).", "Its runs, timed or not, include those on the perfect crystal, and the semilocal search for the defect's structures."]}}